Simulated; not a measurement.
{"material": "amorphous C₆₀H₄₀ at 2.391 g/cm³", "nominal_atomic_percent": {"C": 60.0, "H": 40.0}, "how_its_cells_were_made": "Learned potentials (NEPs) cooled 6 melts of about 140 atoms (starting temperature 4000 K) at 8.8 to 140 K/ps, at the stated density. Of several coolings of each, the amorphous one of lowest energy was annealed by the learned potential PET-MAD. The amorphous ones were 6 from NEP89. VASP, in r²SCAN+rVV10 without spin, then relaxed each glass's atoms at 0 K. Springs hindered gas molecules from forming while it was hot. The density is an input. So fast a quench leaves far more dangling bonds than a real film has, and the composition may really crystallise or unmix.", "cells": 6, "density": {"method": "It's an input.", "g_per_cm3": 2.39}, "pressure": {"method": "The static pressure at that density, in r²SCAN+rVV10 by our DFT code.", "known_error": "It was within 1.5 GPa of VASP's in 19 films. It depends on the quench, and isn't a prediction of a deposited film's stress.", "caution": "Some of these results are doubtful; see the notes after them.", "gpa": 22.9, "notes_on_the_results": {"caution": ["At this density the quenched network is strongly compressed, so the values below aren't those of a film that is free of stress."]}}, "thermal_conductivity": {"method": "Calculated by the harmonic theory of Allen and Feldman, in r²SCAN+rVV10 without spin, by our plane-wave PAW DFT code. That relaxed each cell's atoms again at its volume, to 0.003 eV/Å, and found its force constants by perturbation theory, at 500 eV and the k-point (¼, ¼, ¼). They were interpolated to 4×4×4 wavevectors, with the long-ranged forces of the Born charges. Those forces are left out in cells 2, 3, 4, 5 and 6, where the filled and empty levels at that k-point, which may be a defect's, lie within 0.5 eV, and the levels there are smeared by 0.05 eV. A mode's diffusivity sums its couplings to the others by the heat flux, and we gave that sum's delta function a Gaussian's standard deviation of 2.7 meV, which is four spacings of the lower half of the modes. The modes have Bose–Einstein statistics, and the structure is frozen at every temperature. Anharmonicity, the long free paths of sound waves, any electrons' heat and a film's interfaces are left out.", "known_error": "It failed its check, and can read far too low. For 17 films of silicon nitride, silicon and carbon at room temperature, it gave a median 0.7 of the measured value, and 0.4 to 1.0 for eight in ten. It told them apart no better than one constant does. Hydrogenated silicon came out at a third of the measured value, and a bulk diamond-like carbon at under a tenth. Three carbon films read 0.8 to 1.5 at room temperature, and 0.4 to 0.9 at 100 K.", "numerical_tests": "In tests on ten networks' cells, more k-points moved the value at 300 K by 1% or less, and the Born charges' forces by up to 3%. Twice the atoms raised silicon's by 11%. VASP's force constants, with our own sum, agreed within about 1% in one cell.", "cautions": ["Some of these results are doubtful; see the notes after them."], "at_300_k_w_per_m_k": 1.48, "its_standard_error_over_the_cells": 0.02, "by_cell_at_300_k_w_per_m_k": {"1": 1.39, "2": 1.52, "3": 1.5, "4": 1.46, "5": 1.44, "6": 1.55}, "thermal_diffusivity_at_300_k_mm2_per_s": 0.748, "by_temperature_w_per_m_k": {"100 K": 0.4, "150 K": 0.71, "200 K": 1.0, "250 K": 1.26, "300 K": 1.48, "400 K": 1.82, "500 K": 2.06, "600 K": 2.23}, "notes_on_the_results": {"cautions": ["In cells 3 and 6, halving or doubling the Gaussian changes the value at 300 K by 11 to 13%.", "In every cell, halving or doubling the Gaussian changes the value at 100 K by 28 to 37%."]}}, "minimum_thermal_conductivity": {"method": "Cahill and Pohl's formula, for comparison, with the speeds of sound from Voigt's averages of VASP's r²SCAN+rVV10 elastic constants. For those a learned potential proposed how the ions follow a strain.", "known_error": "For 17 films, the value at 300 K was a median 0.75 of the measured one, and 0.55 to 1.5 for eight in ten. It told them apart no better than one constant does.", "longitudinal_and_transverse_speeds_km_per_s": [13.2, 7.57], "at_300_k_w_per_m_k": 2.1, "at_high_temperature_w_per_m_k": 5.2}, "thermodynamics": {"method": "Our harmonic sums over the same r²SCAN+rVV10 modes of our DFT code, at constant volume.", "known_error": "They weren't checked against measurements. They leave out anharmonicity, expansion, the glass transition and the configurational entropy.", "heat_capacity_j_per_g_k": {"100 K": 0.112, "150 K": 0.259, "200 K": 0.433, "250 K": 0.625, "300 K": 0.826, "400 K": 1.22, "500 K": 1.55, "600 K": 1.82}, "vibrational_entropy_at_300_k_j_per_k_and_mole_of_atoms": 3.51, "zero_point_energy_mev_per_atom": 237.0}, "vibrations": {"method": "Our sums over the same harmonic r²SCAN+rVV10 modes and Allen–Feldman diffusivities of our DFT code, with the cells pooled. A participation ratio is 1 where all atoms share a mode's energy equally.", "known_error": "They weren't checked against measurements. In four cells of various glasses, VASP's wavenumbers agreed within about 5 cm⁻¹ (root mean square). So small a cell describes the lowest band poorly, and overstates a localised mode's participation ratio.", "columns": ["per cent of the modes", "their mean diffusivity in mm²/s", "per cent of the conductivity at 300 K", "their mean participation ratio at Γ", "per cent of the infrared intensity at Γ, by the Born charges of cell 1"], "by_wavenumber_per_cm": {"0 to 200": [1.6, 2.44, 19.3, 0.24, 0.1], "200 to 400": [7.4, 1.001, 32.8, 0.36, 2.1], "400 to 600": [10.4, 0.725, 25.3, 0.4, 5.7], "600 to 800": [10.5, 0.566, 13.5, 0.38, 8.6], "800 to 1000": [10.3, 0.353, 5.0, 0.34, 8.6], "1000 to 1200": [13.4, 0.246, 2.6, 0.35, 10.5], "1200 to 1400": [19.7, 0.155, 1.3, 0.31, 17.9], "1400 to 1600": [11.1, 0.066, 0.2, 0.15, 18.0], "1600 to 1800": [2.4, 0.015, 0.0, 0.03, 10.6], "2800 to 3000": [0.6, 0.002, 0.0, 0.01, 0.0], "3000 to 3200": [6.7, 0.005, 0.0, 0.01, 8.9], "3200 to 3400": [5.6, 0.003, 0.0, 0.01, 8.2], "3400 to 3600": [0.4, 0.001, 0.0, 0.01, 0.9]}}, "run_times": ["r²SCAN+rVV10 relaxation, perturbation theory with a field and Allen–Feldman sums in our DFT code (140 atoms): 583 s on 16 vCPUs (AMD EPYC).", "r²SCAN+rVV10 relaxation, perturbation theory and Allen–Feldman sums in our DFT code, 5 runs (140 atoms): 298 to 501 s each on 16 vCPUs (AMD EPYC)."]}